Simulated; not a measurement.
{"step": "SiF* + H* → HF* + Si*", "face": "C54-TiSi₂(131)", "about": "Part of a network of reactions for the thermal atomic layer deposition of TiSi2 on itself. The slab was cut from the crystal at rev-vdW-DF2's lattice (a = 4.805, b = 8.267, c = 8.541 Å), and is 7.5 Å thick, with its lowest 50% of atoms held and Si and Ti outermost. In rev-vdW-DF2 its surface energy is 10% above that of the lowest face that was tried, (111), at chemical potentials midway between those of the film's equilibria with its two neighbouring solids. In rev-vdW-DF2's tests of this slab with Cl, CO and an adatom, a finer k-mesh than the energies' moved an energy of adsorption by up to 0.01 eV (0.8%), a wider cell (where the site was the same) by 0.008 eV (0.5%), and more held layers by 0.01 eV (0.7%), where the percentages are of those energies' mean size. By rev-vdW-DF2's static energies this ending would take up more Si even at the film's Si-poor limit, so a lone fragment here binds to a face that would probably be partly covered. The film is taken to be this form of the crystal, though it may grow in another, or be amorphous.", "method": "Plane-wave PAW DFT in our DFT code. rev-vdW-DF2 made the structures and vibrations, from starts that learned potentials proposed, and r²SCAN+rVV10, optB88-vdW and RPBE are single points on those structures. optB88-vdW is close kin to rev-vdW-DF2, so their agreement shows little, and RPBE has no dispersion, so it binds large fragments too weakly. A star marks what is adsorbed. Each fragment is alone in its cell on a clean face, where a film that grows is crowded and rough. Energies are electronic, with no zero-point energy unless they say so. The slab is Ti24Si48, with its lowest 36 atoms held, in a cell of 1.11 nm² by 22.5 Å, with a dipole correction. Its k-mesh is 2×2 shifted for structures and 3×3 shifted for energies, which are extrapolated from a Gaussian smearing of 0.2 eV. Each energy had a search for lower electronic states. rev-vdW-DF2's also tested for a magnet, and the other methods have spin only where it found one. Wavenumbers are with the slab held still, so by the reduced mass the stretch of a bond to one of its atoms is too low, by up to about half where that atom is much the lighter. Reactants and products are each at their lowest found, and apart, from runs that aren't among those timed here. Atoms count as bonded within 1.22 times the sum of their covalent radii plus 0.1 Å, and hollows of different stacking aren't told apart.", "search": "The learned potential PET-MAD began 18 scans and 40 guesses with the bonds half made, and refined the lowest, which it also tried at 24 other places. Another learned potential climbed from 32 copies of the lowest tops. DFT tried 2 of the lowest paths, and a lower one may exist. Moves between sites and conformers are taken to be faster than the step. One calculator jumped between all these structures, which is the likely cause of any warning on its trajectory's energy.", "known_errors": ["Against 15 barriers of small molecules on Ru, Rh, Ir and NiAl, derived from measurements (three are those of functionals that match molecular beams, one of them RPBE), the mean absolute error was 0.41 eV (46% of the mean size) in rev-vdW-DF2, 0.50 (55%) in r²SCAN+rVV10, 0.35 (39%) in optB88-vdW and 0.16 (18%) in RPBE. On average rev-vdW-DF2 put the 7 from the gas 0.56 eV (77%) too low, the 5 splittings on the surface 0.29 eV (31%) too low and the 3 recombinations 0.28 eV (22%) too high. In rev-vdW-DF2, 29 differences between them of over 0.2 eV (0.87 on average) were 58% off, and 86% had the right sign. So rev-vdW-DF2 missed our pass mark (0.2 eV and 25%, with differences under 50% off and 85% right in sign). RPBE met it. Trends between faces are barely tested. No measured case had a halogen, a precursor or a large ligand, or was on Mo or a silicide.", "A random 162 steps were searched again on PET-MAD alone, about three times as hard and from another seed. In rev-vdW-DF2 its top was over 0.1 eV lower (about 14% of a typical barrier) in 24, and that much higher in 11. Only 10 of the lower ones were converged saddles that lead to the products, and those were at most 0.5 eV lower.", "As a test of the program alone, VASP made r²SCAN+rVV10 single points on the same structures for 1099 steps of smaller fragments without spin. Its barriers differed from our DFT code's by a mean 0.004 eV (0.6% of their mean size), and by at most 0.03."], "outcome": "On the lowest proposed path DFT couldn't converge this step's saddle, so the barrier is only an estimate, which may be too high or too low. The top is no stationary point: DFT relaxed it with its reacting coordinates held where PET-MAD's path was highest, and with springs on any other bond within the adsorbate that was about to part. ", "reaction_energy_eV": {"rev-vdW-DF2": 0.55, "r²SCAN+rVV10": 0.61, "optB88-vdW": 0.59, "RPBE": 0.5, "range": "0.11 eV, 20% of their mean size (0.06 eV without RPBE)", "signs": "agree"}, "in_rev-vdW-DF2": {"apart": {"SiF*": "Si to 3 Si and 2 Ti", "H*": "H to 2 Ti", "HF*": "F to 1 Ti", "Si*": "Si to 3 Si and 2 Ti"}, "at_the_top": {"bonds_to_the_slab_Å": {"F1–Ti(s)": [2.0], "Si2–Si(s)": [2.42, 2.44, 2.67], "Si2–Ti(s)": [2.76, 2.87], "H3–Si(s)": [1.75], "H3–Ti(s)": [1.75, 1.79]}, "own_bonds_Å": {"F1–Si2": 1.9}, "bader_charge_e": -1.09, "bader_charges_e": {"F1": -0.82, "Si2": 0.38, "H3": -0.66}, "work_function_eV": {"clean": 4.38, "with_it": 4.68}, "d_band_centre_of_the_bonded_atoms_when_clean_eV": 1.04, "largest_move_of_a_slab_atom_Å": 0.17, "wavenumbers_cm-1": "127 146 195 238 270 370 417 929 1804", "structure_Å": "F1 0.00 0.00 1.84; Si2 -1.78 -0.30 1.25; H3 0.75 -0.83 -0.88; Ti(s) 0.64 0.65 0.06; Si(s) -0.90 -1.38 -0.75; Si(s) -3.66 -0.16 -0.64; Si(s) -1.98 1.77 0.02; Ti(s) -2.96 -2.49 0.05; Ti(s) 1.65 -2.36 -0.71"}}, "run_times": ["a search for a fragment's poses with the learned potential PET-MAD (74 atoms): 178 s on 16 vCPUs (Intel Xeon).", "a search for a step's saddles with the learned potential PET-MAD (75 atoms): 1,256 s on 16 vCPUs (AMD EPYC).", "rev-vdW-DF2 search for a saddle and its ends in our DFT code, with the learned potential PET-MAD choosing the steps, 2 runs (75 atoms): 1,087 to 1,720 s each on 16 vCPUs (Intel Xeon).", "rev-vdW-DF2 relaxation of a slab in our DFT code (72 atoms): 31 s on 16 vCPUs (AMD EPYC).", "rev-vdW-DF2 single point on a slab in our DFT code, with a search for lower electronic states, 3 runs (72 to 75 atoms): 17 to 243 s each on 16 vCPUs (AMD EPYC, Intel Xeon).", "r²SCAN+rVV10 single point on a slab in our DFT code, with a search for lower electronic states, 2 runs (72 to 75 atoms): 97 to 122 s each on 16 vCPUs (AMD EPYC).", "optB88-vdW single point on a slab in our DFT code, with a search for lower electronic states, 2 runs (72 to 75 atoms): 41 to 97 s each on 16 vCPUs (AMD EPYC, Intel Xeon).", "RPBE single point on a slab in our DFT code, with a search for lower electronic states, 2 runs (72 to 75 atoms): 22 to 38 s each on 16 vCPUs (AMD EPYC, Intel Xeon).", "searches for saddles and their ends with a learned potential, and not DFT (75 atoms): 25 s on one shared H100.", "rev-vdW-DF2 force constants of an adsorbate by finite differences in our DFT code (75 atoms): 287 s on 16 vCPUs (Intel Xeon)."]}